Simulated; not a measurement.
{"formula": "Hf4ZrTi3", "space_group": "Pmm2", "property": "electric field gradients and quadrupole couplings", "method": {"name": "r²SCAN", "program": "our DFT code", "known_error": "In our tests on 74 crystals, none a known magnet or with a U, 83 quadrupole couplings lay typically 10% from the measured ones, but small ones can be far off, and in four salts with nearly degenerate d orbitals Fe's Mössbauer splittings were mostly 1.6 to 3 times too large."}, "notes": ["The gradients are for atoms at rest. Vzz is the tensor's principal value of largest size. A coupling is the size of eQVzz/h, for the isotope's tabulated quadrupole moment Q (Stone, IAEA, INDC(NDS)-0833, 2021). A site's number counts its element's sites in the structure's order.", "Spin–orbit coupling is left out, which can move the gradients at and beside Hf. In our tests it moved some heavy elements' by next to nothing, and Bi's in Bi₂Se₃ by over half.", "The gradients are those of the magnetic state, whose order, uneven filling of the orbitals or slight distortion can give a site a gradient or an asymmetry that the structure's symmetry forbids. Where it makes a site's atoms differ, the largest is given. An NQR line leaves out the hyperfine field of that order, which would split it."], "caution": "Some of these results are doubtful; see the notes after them.", "values": {"sites": {"Hf1": {"Vzz_1e21_V_per_m2": 13.4, "asymmetry": 0.14, "isotope": "177Hf", "quadrupole_coupling_size_MHz": 1094, "highest_NQR_line_MHz": 234}, "Hf2": {"Vzz_1e21_V_per_m2": 10.8, "asymmetry": 0.35, "isotope": "177Hf", "quadrupole_coupling_size_MHz": 877, "highest_NQR_line_MHz": 186}, "Hf3": {"Vzz_1e21_V_per_m2": 12.3, "asymmetry": 0.26, "isotope": "177Hf", "quadrupole_coupling_size_MHz": 999, "highest_NQR_line_MHz": 213}, "Hf4": {"Vzz_1e21_V_per_m2": -8.06, "asymmetry": 0.91, "isotope": "177Hf", "quadrupole_coupling_size_MHz": 657, "highest_NQR_line_MHz": 128}, "Zr": {"Vzz_1e21_V_per_m2": 2.42, "asymmetry": 0.26, "isotope": "91Zr", "quadrupole_coupling_size_MHz": 10.3, "highest_NQR_line_MHz": 3.04}, "Ti1": {"Vzz_1e21_V_per_m2": 0.7, "asymmetry": 0.97, "isotope": "49Ti", "quadrupole_coupling_size_MHz": 4.18, "highest_NQR_line_MHz": 0.804}, "Ti2": {"Vzz_1e21_V_per_m2": -0.7, "asymmetry": 0.53, "Vzz_axis": "along b", "isotope": "49Ti", "quadrupole_coupling_size_MHz": 4.17, "highest_NQR_line_MHz": 0.868}, "Ti3": {"Vzz_1e21_V_per_m2": -0.88, "asymmetry": 0.5, "Vzz_axis": "along b", "isotope": "49Ti", "quadrupole_coupling_size_MHz": 5.24, "highest_NQR_line_MHz": 1.09}}}, "structure": {"cell": {"a": 3.049, "b": 4.748, "c": 11.366}, "sites": [["Hf", "1a", 0, 0, 0], ["Hf", "1b", 0, 0.5, 0.3423], ["Hf", "1c", 0.5, 0, 0.4853], ["Hf", "1d", 0.5, 0.5, 0.8548], ["Zr", "1a", 0, 0, 0.7324], ["Ti", "1b", 0, 0.5, 0.6021], ["Ti", "1c", 0.5, 0, 0.2318], ["Ti", "1d", 0.5, 0.5, 0.1092]], "relaxed_in": "r²SCAN", "starting_structure": "a calculated one from the Alexandria database"}, "ground_state": {"method": "r²SCAN", "program": "our DFT code", "energy_above_hull_meV_per_atom": 49, "magnetic_order": "ferromagnetic", "kind_of_order_is_decided_in_this_method": false}, "repeats": [{"of": "a calculation of field gradients", "report": ["Electric field gradients at Ti, by VASP in r²SCAN, for the crystal at rest. Vzz is the tensor's principal value of largest size, in 10²¹ V/m², and η its asymmetry. C_Q is the size of eQVzz/h, for ⁴⁹Ti, which has spin 7/2 and Q = +247 mb. Every atom is held where it was in our DFT code's calculation of the field gradients.", "Ti1: Vzz = +0.85 along a (towards a neighbouring Ti) and η = 0.77, so ⁴⁹Ti has C_Q = 5.05 MHz and its highest NQR line at 1.01 MHz.", "Ti2: Vzz = −0.75 along b and η = 0.13, so ⁴⁹Ti has C_Q = 4.50 MHz and its highest NQR line at 0.962 MHz.", "Ti3: Vzz = −0.93 along b and η = 0.19, so ⁴⁹Ti has C_Q = 5.53 MHz and its highest NQR line at 1.18 MHz.", "Of these sites Ti3 counts, since its gradient is the largest.", "Vzz at other sites: Hf1 +13.5, Hf2 +10.7, Hf3 +12.4, Hf4 −7.57 (with η = 0.97, so of unsure sign), Zr +2.45.", "Spin–orbit coupling is left out, which can move the gradients at and beside Hf.", "In our tests in r²SCAN, gradients of under 10²¹ V/m² differed between the two codes by 0.09 × 10²¹ or more at one site in ten.", "The number of sites follows from the structure, which the repeat holds, so it isn't checked."]}], "notes_on_the_results": {"notes": ["At Hf1, Hf2, Hf3, Hf4 and Zr, a coarser mesh of k-points may change the gradient by up to a quarter, or by 0.04 × 10²¹ V/m² where it is small.", "Where the asymmetry is near 1, Vzz's sign and axis say little.", "The remaining notes are on the crystal's structure and ground state.", "The magnetic order is undecided, since the lowest states are too close to rank with confidence. DFT often gives a metal weak moments that the real one lacks, so this one's may not be real."]}, "run_times": {"this_property": ["Our DFT code, r²SCAN single point with electric field gradients, 2 runs (8 atoms, spin-polarised): 2.9 min (1,080 k-points) and 5.3 min (2,280 k-points) on 16 vCPUs (AMD EPYC)."]}}